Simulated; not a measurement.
{"series": "Grain boundaries in Nb (bcc): the misorientation of the (114) twin, on other planes through [1-10]", "what_changes": "the plane's inclination to (114)", "about": "These values are gathered from the members' own records, and the series may have further members that aren't given here. A pair of members is compared in the methods that have both. The methods disagree on it if two put it in opposite orders, each by more than any stated margin, and it's otherwise too close to tell if one is within that margin. Signs are counted likewise. A percentage is null where the mean size is within the margin. Agreement between methods doesn't show that they're right.", "quantities": [{"quantity": "the boundary's energy, in J/m²", "methods_and_checks": ["DFT at 0 K in the DFT code, on the lowest form that a search with potentials found, but for any that was set aside. r²SCAN relaxed it, and PBEsol and RPBE are single points, scaled to their own bulk volumes. The parted faces keep the boundary's repeat, with no larger reconstruction, and may keep part of the boundary. This sort missed its lab check, of clean boundaries in metals. The median of three of our higher-energy boundaries stood for a polycrystal. The energies were measured hot, and ours are at 0 K. Works of separation are unchecked."], "members": [{"member": "0.0°, Σ9 (114)[1-10] symmetric tilt boundary", "note": "Few or none of the search's random starts led straight to this form, so a lower one may well exist.", "r²SCAN": 1.199, "PBEsol": 1.307, "RPBE": 1.175}, {"member": "35.3°, Σ9 (111)/(-1-15)[1-10] asymmetric tilt boundary", "note": "The grains are distorted even in their middles (an atom's neighbours lie up to 0.14 Å from their places), so the two boundaries interact. ", "r²SCAN": 1.306, "PBEsol": 1.389, "RPBE": 1.246}, {"member": "54.7°, Σ9 (552)/(-1-12)[1-10] asymmetric tilt boundary", "r²SCAN": 1.225, "PBEsol": 1.296, "RPBE": 1.176}, {"member": "90.0°, Σ9 (221)[1-10] symmetric tilt boundary", "r²SCAN": 1.252, "PBEsol": 1.329, "RPBE": 1.203}], "agreement": {"margin": 0.02, "all methods": {"on_each_member's_sign": {"agree": 4, "disagree": 0}, "on_each_pair's_order": {"agree": 5, "disagree": 0, "too_close_to_tell": 1}}, "PBEsol against r²SCAN": {"on_each_member's_sign": {"agree": 4, "disagree": 0}, "on_each_pair's_order": {"agree": 5, "disagree": 0, "too_close_to_tell": 1}, "mean_difference": 0.0847, "mean_absolute_difference_as_percent_of_the_mean_size": 6.8, "mean_absolute_difference_in_changes_between_members_as_percent_of_their_mean_size": 33.6}, "RPBE against r²SCAN": {"on_each_member's_sign": {"agree": 4, "disagree": 0}, "on_each_pair's_order": {"agree": 5, "disagree": 0, "too_close_to_tell": 1}, "mean_difference": -0.0455, "mean_absolute_difference_as_percent_of_the_mean_size": 3.7, "mean_absolute_difference_in_changes_between_members_as_percent_of_their_mean_size": 31.0}}}, {"quantity": "the work of separation, in J/m²", "methods_and_checks": ["DFT at 0 K in the DFT code, on the lowest form that a search with potentials found, but for any that was set aside. r²SCAN relaxed it, and PBEsol and RPBE are single points, scaled to their own bulk volumes. The parted faces keep the boundary's repeat, with no larger reconstruction, and may keep part of the boundary. This sort missed its lab check, of clean boundaries in metals. The median of three of our higher-energy boundaries stood for a polycrystal. The energies were measured hot, and ours are at 0 K. Works of separation are unchecked."], "members": [{"member": "0.0°, Σ9 (114)[1-10] symmetric tilt boundary", "note": "Few or none of the search's random starts led straight to this form, so a lower one may well exist.", "r²SCAN": 3.89, "PBEsol": 4.09, "RPBE": 3.29}, {"member": "35.3°, Σ9 (111)/(-1-15)[1-10] asymmetric tilt boundary", "note": "The grains are distorted even in their middles (an atom's neighbours lie up to 0.14 Å from their places), so the two boundaries interact. ", "r²SCAN": 3.75, "PBEsol": 3.95, "RPBE": 3.2}, {"member": "54.7°, Σ9 (552)/(-1-12)[1-10] asymmetric tilt boundary", "r²SCAN": 3.87, "PBEsol": 4.06, "RPBE": 3.3}, {"member": "90.0°, Σ9 (221)[1-10] symmetric tilt boundary", "r²SCAN": 3.67, "PBEsol": 3.84, "RPBE": 3.12}], "agreement": {"margin": 0.04, "all methods": {"on_each_member's_sign": {"agree": 4, "disagree": 0}, "on_each_pair's_order": {"agree": 5, "disagree": 0, "too_close_to_tell": 1}}, "PBEsol against r²SCAN": {"on_each_member's_sign": {"agree": 4, "disagree": 0}, "on_each_pair's_order": {"agree": 5, "disagree": 0, "too_close_to_tell": 1}, "mean_difference": 0.19, "mean_absolute_difference_as_percent_of_the_mean_size": 5.0, "mean_absolute_difference_in_changes_between_members_as_percent_of_their_mean_size": 12.8}, "RPBE against r²SCAN": {"on_each_member's_sign": {"agree": 4, "disagree": 0}, "on_each_pair's_order": {"agree": 5, "disagree": 0, "too_close_to_tell": 1}, "mean_difference": -0.568, "mean_absolute_difference_as_percent_of_the_mean_size": 15.0, "mean_absolute_difference_in_changes_between_members_as_percent_of_their_mean_size": 21.8}}}, {"quantity": "the excess volume, in Å³/Å²", "methods_and_checks": ["DFT at 0 K in the DFT code, on the lowest form that a search with potentials found, but for any that was set aside. r²SCAN relaxed it, and PBEsol and RPBE are single points, scaled to their own bulk volumes. The parted faces keep the boundary's repeat, with no larger reconstruction, and may keep part of the boundary. This sort missed its lab check, of clean boundaries in metals. The median of three of our higher-energy boundaries stood for a polycrystal. The energies were measured hot, and ours are at 0 K. Works of separation are unchecked."], "members": [{"member": "0.0°, Σ9 (114)[1-10] symmetric tilt boundary", "note": "Few or none of the search's random starts led straight to this form, so a lower one may well exist.", "r²SCAN": 0.09}, {"member": "35.3°, Σ9 (111)/(-1-15)[1-10] asymmetric tilt boundary", "note": "The grains are distorted even in their middles (an atom's neighbours lie up to 0.14 Å from their places), so the two boundaries interact. ", "r²SCAN": 0.18}, {"member": "54.7°, Σ9 (552)/(-1-12)[1-10] asymmetric tilt boundary", "r²SCAN": 0.13}, {"member": "90.0°, Σ9 (221)[1-10] symmetric tilt boundary", "r²SCAN": 0.09}]}]}